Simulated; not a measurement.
{"formula": "RuTaO4", "space_group": "I4_1md", "property": "orbital make-up of the electronic states", "method": {"name": "r²SCAN, with Löwdin's projections of the states", "program": "our DFT code", "known_error": "In our tests on 61 crystals, our DFT code and VASP agreed within 0.05 eV on a centre and 1 point on a share nine times in ten, but another choice of orbitals often changes a share by 10 to 60% of itself, and typically moves a centre by 0.1 eV, or by 0.3 for an early metal's d and 0.7 for a metal's p."}, "notes": ["Our DFT code projects the states on free atoms' orbitals, made orthogonal by Löwdin's method, and our own script averages over energy, so counts and shares are approximate.", "A shell's centre is the mean energy of the middle 80% of its filled states, over all its element's atoms, and its marks are the means around their 10% and 90% points. Its count includes its share of the bonds, so a formally empty shell has one too.", "What a shell has below the lowest energy that is counted, as in the 2s bands of N, O and F, is left out, so its count can be short.", "Energies are from the Fermi level, and states are counted down to −12 eV. A shell may have gaps between its marks, so its centre is a mean and needn't be a level. Weight in a distant band can pull a mark far out, and the centre too.", "Densities of states are of both spins, and are converged to about 5%, except beside narrow peaks and in dips. Those at the Fermi level are averaged over about 0.1 eV, so beside a steep edge they take in its tail.", "The rest of the states lies in shells that aren't named, such as most elements' outer s, or in no orbital, as between the atoms. Most metals' empty p shells aren't projected on, so their neighbours' counts and shares take in part of that weight.", "These states are calculated without spin–orbit coupling, which would split Ta 5d.", "The remaining notes are on the crystal's structure and ground state.", "Without a U, r²SCAN can turn an insulating oxide or halide with moments into a metal.", "The magnetic orders were compared without spin–orbit coupling, which is strong on Ru, and can change which is lowest.", "r²SCAN can give a metal moments that are too large, or that the real one lacks, and can choose the wrong order."], "caution": "The crystal's structure or ground state is in some doubt; see the notes after the results.", "values": {"filled_shells": {"Ru 4d": {"electrons_per_atom": 6.2, "centre_eV": -2.8, "lower_mark_eV": -7.2, "upper_mark_eV": -0.4}, "Ta 5d": {"electrons_per_atom": 2.4, "centre_eV": -5.85, "lower_mark_eV": -7.7, "upper_mark_eV": -2.0}, "O 2p": {"electrons_per_atom": 4.9, "centre_eV": -5.03, "lower_mark_eV": -7.4, "upper_mark_eV": -2.6}}, "states_at_the_fermi_level_per_eV_per_atom": 0.083, "mean_states_per_eV_per_atom_in_ranges_from_the_fermi_level": {"−1.5 to 0 eV": 0.49, "−0.3 to 0 eV": 0.27, "0 to 0.3 eV": 0.047, "0 to 1.5 eV": 0.11}, "shares_at_the_fermi_level_percent": {"Ru 4d": 74, "O 2p": 20, "Ta 5d": 4, "the rest": 1}, "states_at_the_fermi_level_per_eV_per_atom_of_its_element": {"Ru 4d": 0.37, "Ta 5d": 0.02, "O 2p": 0.025}}, "structure": {"cell": {"a": 6.762, "c": 5.887}, "sites": [["Ru", "4a", 0, 0, 0], ["Ta", "4a", 0, 0, 0.4779], ["O", "8b", 0, 0.2011, 0.7364], ["O", "8b", 0, 0.2097, 0.2547]], "relaxed_in": "r²SCAN", "starting_structure": "a calculated one from the Alexandria database"}, "ground_state": {"method": "r²SCAN", "program": "our DFT code", "energy_above_hull_meV_per_atom": 33, "magnetic_order": "ferromagnetic", "kind_of_order_is_decided_in_this_method": false}, "notes_on_the_results": {"notes": ["Within 1.5 eV of the Fermi level the density of states, per eV and atom and averaged over about 0.1 eV, is highest (0.79) at −0.45 eV. It stays above half of that from −1.33 to −0.23 eV. Unaveraged, it is under 0.002, as in a gap or a very light band, from about +1.29 to +1.59 eV.", "The remaining notes are on the crystal's structure and ground state.", "The magnetic order is undecided, since the lowest states are too close to rank with confidence.", "The gap depends on the order: in r²SCAN and on the same k-points, another state, with opposed spins and no net moment, has a gap of 0.33 eV."]}, "run_times": {"this_property": ["Our DFT code, r²SCAN single point with density of states (12 atoms, 8×8×8 k-mesh, 15×15×15 k-mesh for the density of states, spin-polarised): 62 s on 16 vCPUs (AMD EPYC)."]}}